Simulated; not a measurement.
{"formula": "Eu(NO3)(OH)2", "space_group": "P2_1", "property": "orbital make-up of the electronic states", "method": {"name": "r²SCAN+rVV10, with Löwdin's projections of the states", "program": "our DFT code", "known_error": "In our tests on 61 crystals, our DFT code and VASP agreed within 0.05 eV on a centre and 1 point on a share nine times in ten, but another choice of orbitals often changes a share by 10 to 60% of itself, and typically moves a centre by 0.1 eV, or by 0.3 for an early metal's d and 0.7 for a metal's p."}, "notes": ["Our DFT code projects the states on free atoms' orbitals, made orthogonal by Löwdin's method, and our own script averages over energy, so counts and shares are approximate.", "A shell's centre is the mean energy of the middle 80% of its filled states, over all its element's atoms, and its marks are the means around their 10% and 90% points. Its count includes its share of the bonds, so a formally empty shell has one too.", "What a shell has below the lowest energy that is counted, as in the 2s bands of N, O and F, is left out, so its count can be short.", "Energies are from the valence-band top, and states are counted down to −12 eV. A shell may have gaps between its marks, so its centre is a mean and needn't be a level. Weight in a distant band can pull a mark far out, and the centre too.", "The shares of the highest filled and the lowest empty state are means over any states that are degenerate with them. Those within 0.3 eV can differ, since a flatter band nearby can outweigh that state.", "The rest of the states lies in shells that aren't named, such as most elements' outer s, or in no orbital, as between the atoms. Most metals' empty p shells aren't projected on, so their neighbours' counts and shares take in part of that weight.", "The d shell of Eu is wide enough to take in part of the neighbours' states, so its weight in the filled states can be too high.", "These states are calculated without spin–orbit coupling, which would split Eu 4f.", "The remaining notes are on the crystal's structure and ground state.", "r²SCAN puts Eu's filled 4f levels too high, which narrows the gap of a compound of divalent Eu or closes it, and its volume can be 5% too small. It also binds trivalent Eu too weakly, by about 0.6 eV for each Eu atom beyond its usual error, in our test against measurement.", "Beside the open 4f shell of trivalent Ce, Eu or Yb, the gap in r²SCAN+rVV10 usually opens at the 4f levels, and was 4 to 8 times too narrow in our tests on five oxides.", "r²SCAN+rVV10 can choose the wrong magnetic order, or give one to a crystal that really has none."], "caution": "The crystal's structure or ground state is in some doubt; see the notes after the results.", "structure": {"cell": {"a": 6.224, "b": 3.759, "c": 7.63, "beta": 97.96}, "sites": [["Eu", "2a", 0.2318, 0, 0.4044], ["N", "2a", 0.2818, 0.3843, 0.0643], ["H", "2a", 0.1048, -0.0038, 0.7684], ["H", "2a", 0.3352, 0.4786, 0.6888], ["O", "2a", 0.028, 0.0041, 0.6488], ["O", "2a", 0.1576, 0.1222, 0.0679], ["O", "2a", 0.3161, 0.5226, 0.9261], ["O", "2a", 0.3736, 0.5013, 0.213], ["O", "2a", 0.3748, 0.4939, 0.5706]], "relaxed_in": "r²SCAN+rVV10", "starting_structure": "a guess, made by putting other elements into another crystal's structure, and relaxing or resizing it with learned potentials"}, "values": {"filled_shells": {"Eu 5d": {"electrons_per_atom": 1.1, "centre_eV": -3.19, "lower_mark_eV": -7.5, "upper_mark_eV": -1.1}, "Eu 4f": {"electrons_per_atom": 6.2, "centre_eV": -0.81, "lower_mark_eV": -1.7, "upper_mark_eV": -0.2}, "N 2p": {"electrons_per_atom": 1.8, "centre_eV": -7.88, "lower_mark_eV": -8.4, "upper_mark_eV": -7.2}, "H 1s": {"electrons_per_atom": 0.3, "centre_eV": -5.21, "lower_mark_eV": -7.2, "upper_mark_eV": -4.1}, "O 2p": {"electrons_per_atom": 4.6, "centre_eV": -2.82, "lower_mark_eV": -7.7, "upper_mark_eV": -0.7}}, "shares_within_0.3_eV_of_the_valence_band_top_percent": {"Eu 4f": 63, "O 2p": 35, "Eu 5d": 1, "the rest": 1}, "shares_within_0.3_eV_of_the_conduction_band_bottom_percent": {"Eu 4f": 87, "O 2p": 11, "Eu 5d": 1, "the rest": 1}, "shares_of_the_highest_filled_state_percent": {"Eu 4f": 54, "O 2p": 43, "Eu 5d": 1, "the rest": 1}, "shares_of_the_lowest_empty_state_percent": {"Eu 4f": 92, "O 2p": 6, "Eu 5d": 1, "the rest": 1}}, "ground_state": {"method": "r²SCAN+rVV10", "program": "our DFT code", "energy_above_hull_meV_per_atom": 0, "magnetic_order": "antiferromagnetic", "kind_of_order_is_decided_in_this_method": false}, "notes_on_the_results": {"notes": ["The remaining notes are on the crystal's structure and ground state.", "Its Eu has a moment of about 6 μB, which marks it as trivalent, or nearly so. The real trivalent ion has no moment in its ground state, since its orbital moment, which is left out here, cancels its spin. r²SCAN+rVV10 also puts its one empty majority-spin 4f level at or just above the Fermi level, which closes any real gap or makes it far too narrow.", "The magnetic order is undecided, since the lowest states are too close to rank with confidence.", "The gap depends on the order: in r²SCAN+rVV10 and on the same k-points, another state, with a net moment of 6.0 μB per formula unit, has a gap that is 0.11 eV narrower."]}, "run_times": {"this_property": ["Our DFT code, r²SCAN+rVV10 single point with density of states (36 atoms, 96 k-points, 600-point k-mesh for the density of states, spin-polarised): 7.9 min on 16 vCPUs (Intel Xeon)."]}}